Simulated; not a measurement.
{"formula": "BeTe", "space_group": "P6_3mc", "property": "large polarons", "method": {"name": "r²SCAN, by Fröhlich's model and Feynman's solution of it, from the band masses, the Born charges and the vibrations at Γ", "program": "dft", "known_error": "In our tests on six simple semiconductors and halides, the electrons' coupling lay within 20% of the value that follows from measurements in five (listed by Devreese, arXiv:cond-mat/0004497) and was half of it in CuCl (whose measured phonon we took from memory), and holes, edges of d or f bands and compounds of Pb, Bi or Po weren't tested."}, "notes": ["Spin–orbit coupling is left out. Where an edge is made of the levels of Te, other than s levels, it can change that carrier's mass severalfold, and the other values change with the mass.", "Masses are in electron masses, at the polar phonons' energy from each band edge, and α is the Fröhlich coupling. The model leaves out short-range forces, which can trap a carrier whatever its α.", "The remaining notes are on the crystal's structure and ground state.", "The gap in r²SCAN is typically 20 to 30% too narrow, by our tests.", "With spin–orbit coupling a gap in r²SCAN is usually too narrow, so it needn't be nearer the real one than the gap without."], "values": {"electron_frohlich_coupling": 0.238, "electron_polaron_binding_meV": 15, "electron_polaron_mass_m_e": 0.37, "hole_frohlich_coupling": 0.237, "hole_polaron_binding_meV": 15, "hole_polaron_mass_m_e": 0.61, "mean_longitudinal_polar_phonon_meV": 61}, "structure": {"cell": {"a": 3.987, "c": 6.582}, "sites": [["Be", "2b", "1/3", "2/3", 0], ["Te", "2b", "1/3", "2/3", 0.3736]], "relaxed_in": "r²SCAN", "starting_structure": "a calculated one from the Materials Project"}, "ground_state": {"method": "r²SCAN", "program": "dft", "energy_above_hull_meV_per_atom": 6, "magnetic_order": "none"}, "notes_on_the_results": {"notes": ["ε∞ is 6.83 and ε₀ is 8.04, and 1/ε∞ − 1/ε₀, as a mean over directions, is 0.0221. The longitudinal polar modes that screen most lie at about 61 meV.", "Electrons, at M: the conductivity mass is 0.35, and α uses ⟨√m⟩² = 0.52. Summed over the polar modes, α is 0.24, and with a mean phonon of 61 meV the length √(ħ/2mω) is 10.9 Å. The polaron is bound by 14.6 meV, and its mass is 0.37. With the band's anisotropy, the coupling is taken to add to the polaron's mass as α = 0.34 would in a round band. By direction and band, the masses run from about 0.14 to 1.6 or more, so one mass stands for them only roughly. Another valley at K, 0.08 eV further from the gap, is left out.", "Holes, at Γ: the conductivity mass is 0.59, and α uses ⟨√m⟩² = 0.52, over 2 bands. Summed over the polar modes, α is 0.24, and with a mean phonon of 61 meV the length √(ħ/2mω) is 11.0 Å. The polaron is bound by 14.6 meV, and its mass is 0.61. By direction and band, the masses run from about 0.16 to 0.87 or more, so one mass stands for them only roughly.", "The remaining notes are on the crystal's structure and ground state.", "The crystal lies 6 meV per atom above another structure of this formula, one from the Materials Project in space group F-43m."]}, "run_times": {"this_property": ["r²SCAN DFPT Γ-point phonons, permittivity and Born charges with their ground state (4 atoms, 144 k-points, 600-point k-mesh for the density and further k-points of its own for the field's response): 31 s on 4 vCPUs (AMD EPYC).", "r²SCAN single point with band energies, 5 runs (4 atoms, 144 k-points): from 6 s (bands at 9 k-points) to 7 s (bands at 17 k-points) on 4 vCPUs (AMD EPYC), summing to 33 s.", "Together these used 4.3 vCPU-minutes."]}}